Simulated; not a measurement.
{"material": "amorphous Sc₀.₉Ca₀.₁O₁.₄₅ on GaN", "family": "amorphous insulators on GaN and silicon carbide", "design": {"channel": "GaN", "host": "Sc", "guest": "Ca", "share": 0.1, "nitrogen": 0}, "what": "one periodic stack of amorphous Sc₀.₉Ca₀.₁O₁.₄₅ and GaN(0001), with two interfaces", "formula": "Ca5Ga120Sc42H18N120O77", "method": "Quenched from the melt with the learned potential PET-MAD, and partly relaxed in r²SCAN with the channel's inner planes held. The barriers use this stack's line-up, HSE06 edges for the channel, and dielectric-dependent PBE0 edges for the vibrating glass. The channel is two mirrored halves, whose backs are capped with hydrogen and face each other across a gap.", "check_against_measurements": {"summary": "Barriers for holes were compared with 18 photoemission values from three groups, mostly of simple oxides on GaN. A change of insulator within one group's values was 0.63 eV off, against 1.03 eV for predicting no change, but among the metal oxides alone it was hardly better than predicting no change. Barriers for electrons failed the same check (1.6 eV off, no better than no change), and oxynitrides, the interface's own dipole and the other properties are unchecked.", "properties": {"barrier for holes": {"bar": "missed, with an error in a change of 0.63 eV, where 0.5 was allowed and predicting no change gives 1.03", "least_change_taken_as_resolved": "0.65 eV"}}, "failed": {"barrier for electrons": "an error in a change of 1.63 eV, against a bar of 0.50 and 1.60 for predicting no change"}}, "known_limit": "Against 12 measured cases on GaN and SiC, ten of this method's conduction edges were within about 0.8 eV, as often high as low. MgO's was about 3 eV too low, and that of an oxide of Al and Ti 1.5 eV too high. So a change in the barrier for electrons between insulators was no better than predicting none.", "caveats": ["By our own rule, a cell is partly crystallised if its cations' strongest Bragg peak is over half a perfect crystal's. Glassy ones have 0.15 to 0.4 of it, and some lie between.", "The hybrid's gaps of these glasses can miss those of real films by about 2 eV either way. Silica's is 9.9 eV against a measured 8.9 (Afanas'ev and Stesmans, 2000), and MgO's barriers on GaN are 2.3 eV for holes and 0.1 for electrons, against a measured 1.2 and 2.8 (Supardan and colleagues, 2019)."], "quench_ps": 13.8, "partly_crystallised": false, "strongest_bragg_peak_of_the_cations": 0.307, "barriers_ev": {"electrons": 1.723, "holes": 1.195}, "r2scan_gap_at_one_k_point_ev": 2.155, "largest_force_left_ev_angstrom": 0.061, "structure_from_learned_potential": {"lattice_angstrom": [[9.567, 5.524, 0.0], [-9.567, 5.524, 0.0], [0.0, 0.0, 47.0]], "sites_fractional": [["Ga", 0.0062, 0.5059, 0.5972], ["Ga", 0.1691, 0.8377, 0.5977], ["Ga", 0.0029, 0.0052, 0.5976], ["Ga", 0.1676, 0.3371, 0.598], ["Ga", 0.3354, 0.6727, 0.5966], ["Ga", 0.3345, 0.1707, 0.5979], ["Ga", 0.4973, 0.504, 0.5978], ["Ga", 0.6693, 0.8409, 0.597], ["Ga", 0.5028, 0.0058, 0.5961], ["Ga", 0.6734, 0.3421, 0.5969], ["Ga", 0.8381, 0.671, 0.5973], ["Ga", 0.8371, 0.1716, 0.5971], ["N", 0.1707, 0.6739, 0.5831], ["N", 0.3355, 0.0053, 0.5835], ["N", 0.1687, 0.1708, 0.5839], ["N", 0.3322, 0.5034, 0.5832], ["N", 0.5032, 0.839, 0.5829], ["N", 0.5023, 0.3379, 0.5844], ["N", 0.6686, 0.6709, 0.5847], ["N", 0.837, 0.0044, 0.5834], ["N", 0.6701, 0.1728, 0.5834], ["N", 0.8382, 0.5063, 0.5829], ["N", 0.0024, 0.8387, 0.5837], ["N", 0.0028, 0.3369, 0.5836], ["Ga", 0.1672, 0.6678, 0.5418], ["Ga", 0.3333, 0.0006, 0.542], ["Ga", 0.1669, 0.1672, 0.5422], ["Ga", 0.3329, 0.5001, 0.5419], ["Ga", 0.5003, 0.8339, 0.5416], ["Ga", 0.5002, 0.3337, 0.5424], ["Ga", 0.667, 0.6671, 0.5424], ["Ga", 0.834, 0.0005, 0.5419], ["Ga", 0.6673, 0.1675, 0.5418], ["Ga", 0.8342, 0.5009, 0.5417], ["Ga", 0.0004, 0.8341, 0.5421], ["Ga", 0.0007, 0.3338, 0.542], ["N", 0.0, 0.5, 0.5281], ["N", 0.1667, 0.8333, 0.5281], ["N", 0.0, 0.0, 0.5281], ["N", 0.1667, 0.3333, 0.5281], ["N", 0.3333, 0.6667, 0.5281], ["N", 0.3333, 0.1667, 0.5281], ["N", 0.5, 0.5, 0.5281], ["N", 0.6667, 0.8333, 0.5281], ["N", 0.5, 0.0, 0.5281], ["N", 0.6667, 0.3333, 0.5281], ["N", 0.8333, 0.6667, 0.5281], ["N", 0.8333, 0.1667, 0.5281], ["Ga", 0.0, 0.5, 0.4864], ["Ga", 0.1667, 0.8333, 0.4864], ["Ga", 0.0, 0.0, 0.4864], ["Ga", 0.1667, 0.3333, 0.4864], ["Ga", 0.3333, 0.6667, 0.4864], ["Ga", 0.3333, 0.1667, 0.4864], ["Ga", 0.5, 0.5, 0.4864], ["Ga", 0.6667, 0.8333, 0.4864], ["Ga", 0.5, 0.0, 0.4864], ["Ga", 0.6667, 0.3333, 0.4864], ["Ga", 0.8333, 0.6667, 0.4864], ["Ga", 0.8333, 0.1667, 0.4864], ["N", 0.1667, 0.6667, 0.4728], ["N", 0.3333, 1.0, 0.4728], ["N", 0.1667, 0.1667, 0.4728], ["N", 0.3333, 0.5, 0.4728], ["N", 0.5, 0.8333, 0.4728], ["N", 0.5, 0.3333, 0.4728], ["N", 0.6667, 0.6667, 0.4728], ["N", 0.8333, 1.0, 0.4728], ["N", 0.6667, 0.1667, 0.4728], ["N", 0.8333, 0.5, 0.4728], ["N", 0.0, 0.8333, 0.4728], ["N", 1.0, 0.3333, 0.4728], ["Ga", 0.1667, 0.6667, 0.4312], ["Ga", 0.3333, 1.0, 0.4312], ["Ga", 0.1667, 0.1667, 0.4312], ["Ga", 0.3333, 0.5, 0.4312], ["Ga", 0.5, 0.8333, 0.4312], ["Ga", 0.5, 0.3333, 0.4312], ["Ga", 0.6667, 0.6667, 0.4312], ["Ga", 0.8333, 1.0, 0.4312], ["Ga", 0.6667, 0.1667, 0.4312], ["Ga", 0.8333, 0.5, 0.4312], ["Ga", 0.0, 0.8333, 0.4312], ["Ga", 1.0, 0.3333, 0.4312], ["N", 0.0, 0.5, 0.4176], ["N", 0.1667, 0.8333, 0.4176], ["N", 0.0, 0.0, 0.4176], ["N", 0.1667, 0.3333, 0.4176], ["N", 0.3333, 0.6667, 0.4176], ["N", 0.3333, 0.1667, 0.4176], ["N", 0.5, 0.5, 0.4176], ["N", 0.6667, 0.8333, 0.4176], ["N", 0.5, 0.0, 0.4176], ["N", 0.6667, 0.3333, 0.4176], ["N", 0.8333, 0.6667, 0.4176], ["N", 0.8333, 0.1667, 0.4176], ["Ga", 0.0, 0.5, 0.3759], ["Ga", 0.1667, 0.8333, 0.3759], ["Ga", 0.0, 0.0, 0.3759], ["Ga", 0.1667, 0.3333, 0.3759], ["Ga", 0.3333, 0.6667, 0.3759], ["Ga", 0.3333, 0.1667, 0.3759], ["Ga", 0.5, 0.5, 0.3759], ["Ga", 0.6667, 0.8333, 0.3759], ["Ga", 0.5, 0.0, 0.3759], ["Ga", 0.6667, 0.3333, 0.3759], ["Ga", 0.8333, 0.6667, 0.3759], ["Ga", 0.8333, 0.1667, 0.3759], ["N", 0.1667, 0.6667, 0.3623], ["N", 0.3333, 1.0, 0.3623], ["N", 0.1667, 0.1667, 0.3623], ["N", 0.3333, 0.5, 0.3623], ["N", 0.5, 0.8333, 0.3623], ["N", 0.5, 0.3333, 0.3623], ["N", 0.6667, 0.6667, 0.3623], ["N", 0.8333, 1.0, 0.3623], ["N", 0.6667, 0.1667, 0.3623], ["N", 0.8333, 0.5, 0.3623], ["N", 0.0, 0.8333, 0.3623], ["N", 1.0, 0.3333, 0.3623], ["H", 0.3333, 1.0, 0.3406], ["H", 0.1667, 0.1667, 0.3406], ["H", 0.3333, 0.5, 0.3406], ["H", 0.5, 0.8333, 0.3406], ["H", 0.6667, 0.6667, 0.3406], ["H", 0.6667, 0.1667, 0.3406], ["H", 0.8333, 0.5, 0.3406], ["H", 0.0, 0.8333, 0.3406], ["H", 1.0, 0.3333, 0.3406], ["Ga", 0.0045, 0.5007, 0.9988], ["Ga", 0.1717, 0.8364, 0.0021], ["Ga", 0.0001, 0.9962, 0.0004], ["Ga", 0.1686, 0.3313, 0.9982], ["Ga", 0.3358, 0.6665, 0.9995], ["Ga", 0.3395, 0.1694, 0.001], ["Ga", 0.5039, 0.4997, 0.0001], ["Ga", 0.6686, 0.8335, 0.0004], ["Ga", 0.5038, 0.0006, 0.9995], ["Ga", 0.674, 0.3331, 0.0014], ["Ga", 0.8362, 0.6621, 0.0006], ["Ga", 0.8362, 0.1659, 0.9998], ["N", 0.17, 0.6663, 0.0136], ["N", 0.3396, 0.0028, 0.0145], ["N", 0.1683, 0.1649, 0.0129], ["N", 0.3343, 0.4984, 0.0126], ["N", 0.5011, 0.8324, 0.0133], ["N", 0.5071, 0.3353, 0.0143], ["N", 0.67, 0.6667, 0.0135], ["N", 0.835, 0.9997, 0.014], ["N", 0.6703, 0.1652, 0.0138], ["N", 0.839, 0.499, 0.0141], ["N", 0.0014, 0.8315, 0.0139], ["N", 0.0035, 0.3339, 0.0127], ["Ga", 0.167, 0.666, 0.0551], ["Ga", 0.3348, 0.0007, 0.0556], ["Ga", 0.1668, 0.1667, 0.0549], ["Ga", 0.3332, 0.4996, 0.0547], ["Ga", 0.4999, 0.8332, 0.0551], ["Ga", 0.5011, 0.3338, 0.0555], ["Ga", 0.6671, 0.6667, 0.0552], ["Ga", 0.8334, 0.0001, 0.0553], ["Ga", 0.6671, 0.1662, 0.0553], ["Ga", 0.8345, 0.5, 0.0555], ["Ga", 1.0, 0.8332, 0.0555], ["Ga", 0.0006, 0.3337, 0.0546], ["N", 0.0, 0.5, 0.0689], ["N", 0.1667, 0.8333, 0.0689], ["N", 0.0, 0.0, 0.0689], ["N", 0.1667, 0.3333, 0.0689], ["N", 0.3333, 0.6667, 0.0689], ["N", 0.3333, 0.1667, 0.0689], ["N", 0.5, 0.5, 0.0689], ["N", 0.6667, 0.8333, 0.0689], ["N", 0.5, 0.0, 0.0689], ["N", 0.6667, 0.3333, 0.0689], ["N", 0.8333, 0.6667, 0.0689], ["N", 0.8333, 0.1667, 0.0689], ["Ga", 0.0, 0.5, 0.1105], ["Ga", 0.1667, 0.8333, 0.1105], ["Ga", 0.0, 0.0, 0.1105], ["Ga", 0.1667, 0.3333, 0.1105], ["Ga", 0.3333, 0.6667, 0.1105], ["Ga", 0.3333, 0.1667, 0.1105], ["Ga", 0.5, 0.5, 0.1105], ["Ga", 0.6667, 0.8333, 0.1105], ["Ga", 0.5, 0.0, 0.1105], ["Ga", 0.6667, 0.3333, 0.1105], ["Ga", 0.8333, 0.6667, 0.1105], ["Ga", 0.8333, 0.1667, 0.1105], ["N", 0.1667, 0.6667, 0.1241], ["N", 0.3333, 1.0, 0.1241], ["N", 0.1667, 0.1667, 0.1241], ["N", 0.3333, 0.5, 0.1241], ["N", 0.5, 0.8333, 0.1241], ["N", 0.5, 0.3333, 0.1241], ["N", 0.6667, 0.6667, 0.1241], ["N", 0.8333, 1.0, 0.1241], ["N", 0.6667, 0.1667, 0.1241], ["N", 0.8333, 0.5, 0.1241], ["N", 0.0, 0.8333, 0.1241], ["N", 1.0, 0.3333, 0.1241], ["Ga", 0.1667, 0.6667, 0.1658], ["Ga", 0.3333, 1.0, 0.1658], ["Ga", 0.1667, 0.1667, 0.1658], ["Ga", 0.3333, 0.5, 0.1658], ["Ga", 0.5, 0.8333, 0.1658], ["Ga", 0.5, 0.3333, 0.1658], ["Ga", 0.6667, 0.6667, 0.1658], ["Ga", 0.8333, 1.0, 0.1658], ["Ga", 0.6667, 0.1667, 0.1658], ["Ga", 0.8333, 0.5, 0.1658], ["Ga", 0.0, 0.8333, 0.1658], ["Ga", 1.0, 0.3333, 0.1658], ["N", 0.0, 0.5, 0.1794], ["N", 0.1667, 0.8333, 0.1794], ["N", 0.0, 0.0, 0.1794], ["N", 0.1667, 0.3333, 0.1794], ["N", 0.3333, 0.6667, 0.1794], ["N", 0.3333, 0.1667, 0.1794], ["N", 0.5, 0.5, 0.1794], ["N", 0.6667, 0.8333, 0.1794], ["N", 0.5, 0.0, 0.1794], ["N", 0.6667, 0.3333, 0.1794], ["N", 0.8333, 0.6667, 0.1794], ["N", 0.8333, 0.1667, 0.1794], ["Ga", 0.0, 0.5, 0.221], ["Ga", 0.1667, 0.8333, 0.221], ["Ga", 0.0, 0.0, 0.221], ["Ga", 0.1667, 0.3333, 0.221], ["Ga", 0.3333, 0.6667, 0.221], ["Ga", 0.3333, 0.1667, 0.221], ["Ga", 0.5, 0.5, 0.221], ["Ga", 0.6667, 0.8333, 0.221], ["Ga", 0.5, 0.0, 0.221], ["Ga", 0.6667, 0.3333, 0.221], ["Ga", 0.8333, 0.6667, 0.221], ["Ga", 0.8333, 0.1667, 0.221], ["N", 0.1667, 0.6667, 0.2347], ["N", 0.3333, 1.0, 0.2347], ["N", 0.1667, 0.1667, 0.2347], ["N", 0.3333, 0.5, 0.2347], ["N", 0.5, 0.8333, 0.2347], ["N", 0.5, 0.3333, 0.2347], ["N", 0.6667, 0.6667, 0.2347], ["N", 0.8333, 1.0, 0.2347], ["N", 0.6667, 0.1667, 0.2347], ["N", 0.8333, 0.5, 0.2347], ["N", 0.0, 0.8333, 0.2347], ["N", 1.0, 0.3333, 0.2347], ["H", 0.3333, 1.0, 0.2564], ["H", 0.1667, 0.1667, 0.2564], ["H", 0.3333, 0.5, 0.2564], ["H", 0.5, 0.8333, 0.2564], ["H", 0.6667, 0.6667, 0.2564], ["H", 0.6667, 0.1667, 0.2564], ["H", 0.8333, 0.5, 0.2564], ["H", 0.0, 0.8333, 0.2564], ["H", 1.0, 0.3333, 0.2564], ["Sc", 0.3146, 0.5153, 0.6594], ["O", 0.6662, 0.6917, 0.7411], ["O", 0.1974, 0.8555, 0.9634], ["O", 0.8418, 0.3483, 0.6828], ["Sc", 0.8358, 0.0157, 0.662], ["O", 0.3327, 0.3356, 0.6896], ["O", 0.4874, 0.8806, 0.7408], ["O", 0.8409, 0.1653, 0.96], ["O", 0.8101, 0.3295, 0.9075], ["O", 0.3366, 0.6701, 0.9589], ["Sc", 0.862, 0.5141, 0.9328], ["Sc", 0.3375, 0.0061, 0.6597], ["O", 0.5674, 0.4514, 0.8593], ["O", 0.8028, 0.3537, 0.8497], ["Sc", 0.6859, 0.1632, 0.9354], ["O", 0.6661, 0.8279, 0.9607], ["Ca", 0.6661, 0.6797, 0.6588], ["O", 0.509, 0.1636, 0.6834], ["Sc", 0.4999, 0.8445, 0.6594], ["O", 0.3713, 0.1835, 0.9624], ["O", 0.1714, 0.8621, 0.6366], ["O", 0.9597, 0.3306, 0.7385], ["O", 0.8497, 0.8193, 0.9007], ["Ca", 0.5157, 0.3519, 0.6622], ["O", 0.3661, 0.8697, 0.6879], ["Sc", 0.6432, 0.6356, 0.8835], ["O", 0.854, 0.8583, 0.6871], ["O", 0.2363, 0.9059, 0.861], ["O", 0.1464, 0.14, 0.7397], ["O", 0.6962, 0.3377, 0.9611], ["Sc", 0.8861, 0.5199, 0.6591], ["O", 0.1276, 0.5674, 0.798], ["Sc", 0.6297, 0.8409, 0.7585], ["O", 0.6959, 0.3578, 0.6365], ["Sc", 0.4745, 0.3866, 0.8207], ["Sc", 0.6364, 0.3546, 0.7659], ["O", 0.1595, 0.3179, 0.9584], ["O", 0.9902, 0.2543, 0.7982], ["O", 0.1828, 0.0062, 0.9143], ["Sc", 0.665, 0.1908, 0.8231], ["O", 0.0031, 0.0126, 0.6382], ["O", 0.6537, 0.5349, 0.693], ["O", 0.7215, 0.8154, 0.7938], ["Sc", 0.8185, 0.8033, 0.9429], ["O", 0.5107, 0.2213, 0.803], ["O", 0.483, 0.5067, 0.6367], ["Sc", 0.4504, 0.9666, 0.8806], ["O", 0.3074, 0.936, 0.801], ["O", 0.6316, 0.5022, 0.7949], ["O", 0.502, 0.0105, 0.636], ["Sc", 0.1732, 0.1842, 0.6622], ["O", 0.447, 0.7546, 0.7963], ["Ca", 0.9962, 0.533, 0.7551], ["O", 0.6327, 0.9907, 0.9075], ["O", 0.4697, 0.8585, 0.8518], ["Sc", 0.0768, 0.856, 0.8908], ["O", 0.5203, 0.1478, 0.8563], ["Sc", 0.3098, 0.5729, 0.782], ["Sc", 0.6177, 0.8688, 0.8235], ["Sc", 0.969, 0.4051, 0.8172], ["O", 0.9788, 0.8376, 0.7395], ["O", 0.6778, 0.4867, 0.911], ["O", 0.1872, 0.5136, 0.6916], ["O", 0.8358, 0.6526, 0.961], ["Sc", 0.9976, 0.1539, 0.941], ["Sc", 0.4938, 0.519, 0.7192], ["Sc", 0.3364, 0.0689, 0.8312], ["O", 0.3452, 0.8474, 0.9159], ["O", 0.8021, 0.3397, 0.791], ["O", 0.6661, 0.0202, 0.6832], ["O", 0.4803, 0.356, 0.742], ["Sc", 0.3199, 0.1897, 0.7227], ["O", 0.8078, 0.0136, 0.7461], ["Sc", 0.7676, 0.9577, 0.8825], ["Sc", 0.3362, 0.0213, 0.938], ["Sc", 0.1771, 0.7015, 0.9404], ["O", 0.1782, 0.3352, 0.6377], ["O", 0.3287, 0.4443, 0.8092], ["O", 0.3276, 0.1683, 0.638], ["Sc", 0.5131, 0.8269, 0.9352], ["O", 0.8529, 0.6772, 0.6372], ["O", 0.1836, 0.7106, 0.7372], ["Sc", 0.0089, 0.845, 0.6604], ["O", 0.3742, 0.5788, 0.7428], ["Ca", 0.2705, 0.7572, 0.8272], ["O", 0.7691, 0.0877, 0.8523], ["O", 0.0204, 0.5193, 0.6353], ["Ca", 0.3425, 0.4953, 0.9357], ["O", 0.354, 0.6834, 0.6356], ["O", 0.0714, 0.3687, 0.8513], ["O", 0.9373, 0.1375, 0.9006], ["Sc", 0.6453, 0.3346, 0.8799], ["O", 0.6846, 0.7905, 0.8563], ["Sc", 0.455, 0.999, 0.7718], ["O", 0.6403, 0.0356, 0.7961], ["O", 0.6724, 0.8602, 0.6368], ["Sc", 0.3256, 0.691, 0.7145], ["Sc", 0.5393, 0.3459, 0.9425], ["O", 0.8023, 0.5454, 0.7501], ["O", 0.8284, 0.1601, 0.6363], ["Sc", 0.1582, 0.8595, 0.7216], ["Sc", 0.6901, 0.1925, 0.6586], ["O", 0.6294, 0.1728, 0.7484], ["Sc", 0.0055, 0.3397, 0.6982], ["O", 0.2706, 0.203, 0.8326], ["O", 0.5196, 0.0056, 0.9599], ["O", 0.5262, 0.6732, 0.9105], ["Sc", 0.5342, 0.0437, 0.713], ["O", 0.0268, 0.6737, 0.9112], ["O", 0.9706, 0.981, 0.9609], ["O", 0.0157, 0.5268, 0.9596], ["O", 0.4971, 0.4811, 0.9612], ["O", 0.4749, 0.672, 0.6861], ["Sc", 0.7618, 0.676, 0.7767], ["Sc", 0.1503, 0.284, 0.8231], ["Sc", 0.8986, 0.2668, 0.8751], ["O", 0.1796, 0.0083, 0.6869], ["O", 0.984, 0.6933, 0.6897], ["O", 0.5185, 0.183, 0.9144], ["Sc", 0.8241, 0.6765, 0.7151], ["Sc", 0.9662, 0.0122, 0.7244], ["O", 0.346, 0.0251, 0.7367], ["Sc", 0.8263, 0.1874, 0.7655], ["O", 0.0002, 0.1548, 0.6882]]}, "structure_after_r2scan": {"lattice_angstrom": [[9.567, 5.524, 0.0], [-9.567, 5.524, 0.0], [0.0, 0.0, 47.0]], "sites_fractional": [["Ga", 0.0027, 0.5033, 0.5969], ["Ga", 0.1652, 0.8348, 0.5974], ["Ga", 0.9989, 0.0023, 0.5974], ["Ga", 0.1643, 0.3341, 0.5976], ["Ga", 0.3321, 0.6696, 0.5963], ["Ga", 0.3308, 0.1676, 0.5978], ["Ga", 0.4937, 0.5008, 0.5977], ["Ga", 0.6656, 0.8382, 0.5969], ["Ga", 0.4988, 0.0025, 0.5961], ["Ga", 0.6698, 0.3391, 0.5969], ["Ga", 0.8343, 0.6679, 0.5971], ["Ga", 0.8333, 0.1689, 0.5971], ["N", 0.1675, 0.6714, 0.583], ["N", 0.332, 0.0025, 0.5834], ["N", 0.1653, 0.1678, 0.5837], ["N", 0.3292, 0.5008, 0.583], ["N", 0.4999, 0.8365, 0.5829], ["N", 0.499, 0.3351, 0.5844], ["N", 0.6652, 0.6685, 0.5846], ["N", 0.8335, 0.002, 0.5833], ["N", 0.6665, 0.17, 0.5835], ["N", 0.8347, 0.5034, 0.5829], ["N", 0.9988, 0.8361, 0.5836], ["N", 0.9994, 0.3342, 0.5835], ["Ga", 0.1668, 0.6675, 0.5418], ["Ga", 0.3329, 0.0003, 0.542], ["Ga", 0.1665, 0.1669, 0.5421], ["Ga", 0.3326, 0.4999, 0.5418], ["Ga", 0.5, 0.8337, 0.5416], ["Ga", 0.4998, 0.3334, 0.5424], ["Ga", 0.6665, 0.6668, 0.5424], ["Ga", 0.8337, 0.0004, 0.5419], ["Ga", 0.6669, 0.1673, 0.5419], ["Ga", 0.8337, 0.5006, 0.5417], ["Ga", 1.0, 0.8338, 0.542], ["Ga", 0.0002, 0.3335, 0.542], ["N", 0.0, 0.5, 0.5281], ["N", 0.1667, 0.8333, 0.5281], ["N", 0.0, 0.0, 0.5281], ["N", 0.1667, 0.3333, 0.5281], ["N", 0.3333, 0.6667, 0.5281], ["N", 0.3333, 0.1667, 0.5281], ["N", 0.5, 0.5, 0.5281], ["N", 0.6667, 0.8333, 0.5281], ["N", 0.5, 0.0, 0.5281], ["N", 0.6667, 0.3333, 0.5281], ["N", 0.8333, 0.6667, 0.5281], ["N", 0.8333, 0.1667, 0.5281], ["Ga", 0.0, 0.5, 0.4864], ["Ga", 0.1667, 0.8333, 0.4864], ["Ga", 0.0, 0.0, 0.4864], ["Ga", 0.1667, 0.3333, 0.4864], ["Ga", 0.3333, 0.6667, 0.4864], ["Ga", 0.3333, 0.1667, 0.4864], ["Ga", 0.5, 0.5, 0.4864], ["Ga", 0.6667, 0.8333, 0.4864], ["Ga", 0.5, 0.0, 0.4864], ["Ga", 0.6667, 0.3333, 0.4864], ["Ga", 0.8333, 0.6667, 0.4864], ["Ga", 0.8333, 0.1667, 0.4864], ["N", 0.1667, 0.6667, 0.4728], ["N", 0.3333, 1.0, 0.4728], ["N", 0.1667, 0.1667, 0.4728], ["N", 0.3333, 0.5, 0.4728], ["N", 0.5, 0.8333, 0.4728], ["N", 0.5, 0.3333, 0.4728], ["N", 0.6667, 0.6667, 0.4728], ["N", 0.8333, 1.0, 0.4728], ["N", 0.6667, 0.1667, 0.4728], ["N", 0.8333, 0.5, 0.4728], ["N", 0.0, 0.8333, 0.4728], ["N", 1.0, 0.3333, 0.4728], ["Ga", 0.1667, 0.6667, 0.4312], ["Ga", 0.3333, 1.0, 0.4312], ["Ga", 0.1667, 0.1667, 0.4312], ["Ga", 0.3333, 0.5, 0.4312], ["Ga", 0.5, 0.8333, 0.4312], ["Ga", 0.5, 0.3333, 0.4312], ["Ga", 0.6667, 0.6667, 0.4312], ["Ga", 0.8333, 1.0, 0.4312], ["Ga", 0.6667, 0.1667, 0.4312], ["Ga", 0.8333, 0.5, 0.4312], ["Ga", 0.0, 0.8333, 0.4312], ["Ga", 1.0, 0.3333, 0.4312], ["N", 0.0, 0.5, 0.4176], ["N", 0.1667, 0.8333, 0.4176], ["N", 0.0, 0.0, 0.4176], ["N", 0.1667, 0.3333, 0.4176], ["N", 0.3333, 0.6667, 0.4176], ["N", 0.3333, 0.1667, 0.4176], ["N", 0.5, 0.5, 0.4176], ["N", 0.6667, 0.8333, 0.4176], ["N", 0.5, 0.0, 0.4176], ["N", 0.6667, 0.3333, 0.4176], ["N", 0.8333, 0.6667, 0.4176], ["N", 0.8333, 0.1667, 0.4176], ["Ga", 0.0, 0.5, 0.3759], ["Ga", 0.1667, 0.8333, 0.3759], ["Ga", 0.0, 0.0, 0.3759], ["Ga", 0.1667, 0.3333, 0.3759], ["Ga", 0.3333, 0.6667, 0.3759], ["Ga", 0.3333, 0.1667, 0.3759], ["Ga", 0.5, 0.5, 0.3759], ["Ga", 0.6667, 0.8333, 0.3759], ["Ga", 0.5, 0.0, 0.3759], ["Ga", 0.6667, 0.3333, 0.3759], ["Ga", 0.8333, 0.6667, 0.3759], ["Ga", 0.8333, 0.1667, 0.3759], ["N", 0.1667, 0.6667, 0.3623], ["N", 0.3333, 1.0, 0.3623], ["N", 0.1667, 0.1667, 0.3623], ["N", 0.3333, 0.5, 0.3623], ["N", 0.5, 0.8333, 0.3623], ["N", 0.5, 0.3333, 0.3623], ["N", 0.6667, 0.6667, 0.3623], ["N", 0.8333, 1.0, 0.3623], ["N", 0.6667, 0.1667, 0.3623], ["N", 0.8333, 0.5, 0.3623], ["N", 0.0, 0.8333, 0.3623], ["N", 1.0, 0.3333, 0.3623], ["H", 0.3333, 1.0, 0.3406], ["H", 0.1667, 0.1667, 0.3406], ["H", 0.3333, 0.5, 0.3406], ["H", 0.5, 0.8333, 0.3406], ["H", 0.6667, 0.6667, 0.3406], ["H", 0.6667, 0.1667, 0.3406], ["H", 0.8333, 0.5, 0.3406], ["H", 0.0, 0.8333, 0.3406], ["H", 1.0, 0.3333, 0.3406], ["Ga", 0.0008, 0.4978, 0.9989], ["Ga", 0.1685, 0.8339, 0.002], ["Ga", 0.9964, 0.9932, 0.0001], ["Ga", 0.1646, 0.328, 0.998], ["Ga", 0.3321, 0.6636, 0.9996], ["Ga", 0.3359, 0.1666, 0.0007], ["Ga", 0.5014, 0.4971, 0.9999], ["Ga", 0.6656, 0.8316, 0.0], ["Ga", 0.5002, 0.9977, 0.9994], ["Ga", 0.6707, 0.3304, 0.001], ["Ga", 0.8333, 0.6594, 0.0001], ["Ga", 0.8328, 0.1635, 0.9998], ["N", 0.1669, 0.664, 0.0136], ["N", 0.3365, 0.0005, 0.0143], ["N", 0.165, 0.1622, 0.0127], ["N", 0.3315, 0.4957, 0.0125], ["N", 0.4983, 0.83, 0.0132], ["N", 0.5042, 0.3326, 0.0141], ["N", 0.6678, 0.6649, 0.0133], ["N", 0.8322, 0.9976, 0.0139], ["N", 0.6671, 0.1628, 0.0137], ["N", 0.8357, 0.4965, 0.014], ["N", 0.9983, 0.8291, 0.0138], ["N", 0.0006, 0.3314, 0.0127], ["Ga", 0.1666, 0.6658, 0.0551], ["Ga", 0.3345, 0.0005, 0.0555], ["Ga", 0.1663, 0.1664, 0.0548], ["Ga", 0.3327, 0.4992, 0.0546], ["Ga", 0.4997, 0.833, 0.055], ["Ga", 0.5009, 0.3335, 0.0554], ["Ga", 0.6669, 0.6665, 0.0549], ["Ga", 0.833, 0.9998, 0.0552], ["Ga", 0.6667, 0.1659, 0.0552], ["Ga", 0.834, 0.4998, 0.0554], ["Ga", 0.9995, 0.8329, 0.0553], ["Ga", 0.0003, 0.3334, 0.0546], ["N", 0.0, 0.5, 0.0689], ["N", 0.1667, 0.8333, 0.0689], ["N", 0.0, 0.0, 0.0689], ["N", 0.1667, 0.3333, 0.0689], ["N", 0.3333, 0.6667, 0.0689], ["N", 0.3333, 0.1667, 0.0689], ["N", 0.5, 0.5, 0.0689], ["N", 0.6667, 0.8333, 0.0689], ["N", 0.5, 0.0, 0.0689], ["N", 0.6667, 0.3333, 0.0689], ["N", 0.8333, 0.6667, 0.0689], ["N", 0.8333, 0.1667, 0.0689], ["Ga", 0.0, 0.5, 0.1105], ["Ga", 0.1667, 0.8333, 0.1105], ["Ga", 0.0, 0.0, 0.1105], ["Ga", 0.1667, 0.3333, 0.1105], ["Ga", 0.3333, 0.6667, 0.1105], ["Ga", 0.3333, 0.1667, 0.1105], ["Ga", 0.5, 0.5, 0.1105], ["Ga", 0.6667, 0.8333, 0.1105], ["Ga", 0.5, 0.0, 0.1105], ["Ga", 0.6667, 0.3333, 0.1105], ["Ga", 0.8333, 0.6667, 0.1105], ["Ga", 0.8333, 0.1667, 0.1105], ["N", 0.1667, 0.6667, 0.1241], ["N", 0.3333, 1.0, 0.1241], ["N", 0.1667, 0.1667, 0.1241], ["N", 0.3333, 0.5, 0.1241], ["N", 0.5, 0.8333, 0.1241], ["N", 0.5, 0.3333, 0.1241], ["N", 0.6667, 0.6667, 0.1241], ["N", 0.8333, 1.0, 0.1241], ["N", 0.6667, 0.1667, 0.1241], ["N", 0.8333, 0.5, 0.1241], ["N", 0.0, 0.8333, 0.1241], ["N", 1.0, 0.3333, 0.1241], ["Ga", 0.1667, 0.6667, 0.1658], ["Ga", 0.3333, 1.0, 0.1658], ["Ga", 0.1667, 0.1667, 0.1658], ["Ga", 0.3333, 0.5, 0.1658], ["Ga", 0.5, 0.8333, 0.1658], ["Ga", 0.5, 0.3333, 0.1658], ["Ga", 0.6667, 0.6667, 0.1658], ["Ga", 0.8333, 1.0, 0.1658], ["Ga", 0.6667, 0.1667, 0.1658], ["Ga", 0.8333, 0.5, 0.1658], ["Ga", 0.0, 0.8333, 0.1658], ["Ga", 1.0, 0.3333, 0.1658], ["N", 0.0, 0.5, 0.1794], ["N", 0.1667, 0.8333, 0.1794], ["N", 0.0, 0.0, 0.1794], ["N", 0.1667, 0.3333, 0.1794], ["N", 0.3333, 0.6667, 0.1794], ["N", 0.3333, 0.1667, 0.1794], ["N", 0.5, 0.5, 0.1794], ["N", 0.6667, 0.8333, 0.1794], ["N", 0.5, 0.0, 0.1794], ["N", 0.6667, 0.3333, 0.1794], ["N", 0.8333, 0.6667, 0.1794], ["N", 0.8333, 0.1667, 0.1794], ["Ga", 0.0, 0.5, 0.221], ["Ga", 0.1667, 0.8333, 0.221], ["Ga", 0.0, 0.0, 0.221], ["Ga", 0.1667, 0.3333, 0.221], ["Ga", 0.3333, 0.6667, 0.221], ["Ga", 0.3333, 0.1667, 0.221], ["Ga", 0.5, 0.5, 0.221], ["Ga", 0.6667, 0.8333, 0.221], ["Ga", 0.5, 0.0, 0.221], ["Ga", 0.6667, 0.3333, 0.221], ["Ga", 0.8333, 0.6667, 0.221], ["Ga", 0.8333, 0.1667, 0.221], ["N", 0.1667, 0.6667, 0.2347], ["N", 0.3333, 1.0, 0.2347], ["N", 0.1667, 0.1667, 0.2347], ["N", 0.3333, 0.5, 0.2347], ["N", 0.5, 0.8333, 0.2347], ["N", 0.5, 0.3333, 0.2347], ["N", 0.6667, 0.6667, 0.2347], ["N", 0.8333, 1.0, 0.2347], ["N", 0.6667, 0.1667, 0.2347], ["N", 0.8333, 0.5, 0.2347], ["N", 0.0, 0.8333, 0.2347], ["N", 1.0, 0.3333, 0.2347], ["H", 0.3333, 1.0, 0.2564], ["H", 0.1667, 0.1667, 0.2564], ["H", 0.3333, 0.5, 0.2564], ["H", 0.5, 0.8333, 0.2564], ["H", 0.6667, 0.6667, 0.2564], ["H", 0.6667, 0.1667, 0.2564], ["H", 0.8333, 0.5, 0.2564], ["H", 0.0, 0.8333, 0.2564], ["H", 1.0, 0.3333, 0.2564], ["Sc", 0.3053, 0.5075, 0.659], ["O", 0.6519, 0.6829, 0.7413], ["O", 0.1872, 0.8469, 0.9633], ["O", 0.8336, 0.3409, 0.6826], ["Sc", 0.8256, 0.009, 0.6619], ["O", 0.3227, 0.3281, 0.689], ["O", 0.4724, 0.869, 0.7412], ["O", 0.8316, 0.158, 0.9601], ["O", 0.7972, 0.3149, 0.907], ["O", 0.3271, 0.6622, 0.9591], ["Sc", 0.8513, 0.5014, 0.9325], ["Sc", 0.3281, 0.9991, 0.6594], ["O", 0.5521, 0.4327, 0.8592], ["O", 0.786, 0.3308, 0.8493], ["Sc", 0.6753, 0.1518, 0.9352], ["O", 0.658, 0.8221, 0.9605], ["Ca", 0.6571, 0.673, 0.6587], ["O", 0.4984, 0.1545, 0.6832], ["Sc", 0.4896, 0.8362, 0.6594], ["O", 0.3618, 0.1749, 0.9621], ["O", 0.1621, 0.8563, 0.6362], ["O", 0.9474, 0.3252, 0.7389], ["O", 0.8368, 0.8017, 0.9003], ["Ca", 0.5069, 0.3446, 0.6624], ["O", 0.3544, 0.8607, 0.6877], ["Sc", 0.6305, 0.6179, 0.8837], ["O", 0.8432, 0.8509, 0.6867], ["O", 0.2199, 0.8857, 0.8606], ["O", 0.1352, 0.1367, 0.739], ["O", 0.6868, 0.3289, 0.9608], ["Sc", 0.878, 0.5133, 0.659], ["O", 0.1146, 0.5484, 0.7984], ["Sc", 0.6191, 0.8353, 0.7593], ["O", 0.6877, 0.3518, 0.6365], ["Sc", 0.4557, 0.3656, 0.8205], ["Sc", 0.6235, 0.343, 0.7649], ["O", 0.1515, 0.3109, 0.9583], ["O", 0.9708, 0.2344, 0.7976], ["O", 0.1698, 0.9917, 0.9135], ["Sc", 0.6468, 0.1737, 0.8218], ["O", 0.9937, 0.0061, 0.6379], ["O", 0.6434, 0.5289, 0.6929], ["O", 0.7135, 0.8068, 0.794], ["Sc", 0.8088, 0.7941, 0.9426], ["O", 0.4922, 0.1997, 0.8016], ["O", 0.4758, 0.4996, 0.6365], ["Sc", 0.4338, 0.9507, 0.8803], ["O", 0.2909, 0.9151, 0.8005], ["O", 0.6109, 0.4836, 0.7946], ["O", 0.4926, 0.0031, 0.6358], ["Sc", 0.1634, 0.1774, 0.6619], ["O", 0.4352, 0.7314, 0.7974], ["Ca", 0.9846, 0.5265, 0.7563], ["O", 0.6163, 0.9788, 0.9073], ["O", 0.4568, 0.8432, 0.8521], ["Sc", 0.062, 0.8397, 0.8903], ["O", 0.5039, 0.131, 0.8557], ["Sc", 0.2962, 0.5532, 0.782], ["Sc", 0.6063, 0.8538, 0.8238], ["Sc", 0.9532, 0.3853, 0.8171], ["O", 0.9699, 0.8319, 0.7383], ["O", 0.6669, 0.4733, 0.9107], ["O", 0.1767, 0.5042, 0.6909], ["O", 0.828, 0.6451, 0.9606], ["Sc", 0.9875, 0.1459, 0.9411], ["Sc", 0.4809, 0.5096, 0.719], ["Sc", 0.3185, 0.0478, 0.8307], ["O", 0.3317, 0.8363, 0.9162], ["O", 0.7861, 0.3254, 0.791], ["O", 0.6548, 0.0117, 0.683], ["O", 0.4702, 0.3456, 0.7409], ["Sc", 0.3071, 0.1801, 0.722], ["O", 0.7946, 0.0043, 0.7453], ["Sc", 0.7469, 0.935, 0.8829], ["Sc", 0.3233, 0.0115, 0.9376], ["Sc", 0.1657, 0.6916, 0.9405], ["O", 0.1708, 0.3284, 0.6371], ["O", 0.3087, 0.4184, 0.8084], ["O", 0.3198, 0.1619, 0.6376], ["Sc", 0.5013, 0.8182, 0.9354], ["O", 0.8444, 0.6709, 0.6369], ["O", 0.1672, 0.6975, 0.7361], ["Sc", 0.9989, 0.8386, 0.6599], ["O", 0.3573, 0.5639, 0.7424], ["Ca", 0.2597, 0.739, 0.8269], ["O", 0.753, 0.0624, 0.8519], ["O", 0.0117, 0.514, 0.635], ["Ca", 0.3368, 0.4889, 0.9363], ["O", 0.3465, 0.6764, 0.6352], ["O", 0.0512, 0.3415, 0.8506], ["O", 0.9156, 0.1156, 0.9015], ["Sc", 0.6304, 0.3167, 0.8794], ["O", 0.6693, 0.7695, 0.8563], ["Sc", 0.4381, 0.9916, 0.771], ["O", 0.6236, 0.0182, 0.7951], ["O", 0.6632, 0.8532, 0.6366], ["Sc", 0.3125, 0.6797, 0.7144], ["Sc", 0.5297, 0.336, 0.942], ["O", 0.7899, 0.5372, 0.7504], ["O", 0.8183, 0.153, 0.636], ["Sc", 0.145, 0.8477, 0.7202], ["Sc", 0.6811, 0.1858, 0.6587], ["O", 0.6166, 0.1626, 0.7477], ["Sc", 0.996, 0.3319, 0.6988], ["O", 0.2514, 0.1802, 0.8322], ["O", 0.5097, 0.9972, 0.9598], ["O", 0.5181, 0.6661, 0.9107], ["Sc", 0.5213, 0.0322, 0.7127], ["O", 0.0154, 0.6597, 0.911], ["O", 0.9611, 0.9733, 0.9607], ["O", 0.0057, 0.5171, 0.9596], ["O", 0.4923, 0.4741, 0.9612], ["O", 0.4637, 0.6636, 0.6859], ["Sc", 0.7416, 0.6599, 0.7768], ["Sc", 0.1302, 0.2591, 0.8221], ["Sc", 0.8796, 0.2424, 0.8745], ["O", 0.1696, 0.0018, 0.6863], ["O", 0.9731, 0.6874, 0.6894], ["O", 0.5062, 0.1717, 0.9141], ["Sc", 0.8127, 0.6704, 0.715], ["Sc", 0.9554, 0.0047, 0.724], ["O", 0.3324, 0.015, 0.7359], ["Sc", 0.8133, 0.1769, 0.7648], ["O", 0.9896, 0.1474, 0.6878]]}, "definitions": "The barrier for holes is the channel's valence edge less the insulator's, and that for electrons is the insulator's conduction edge less the channel's. By our own rule, the glass's valence edge passes over one filled level for every 20 anions, which in oxides usually puts it 0.2 to 0.7 eV under the highest, and with nitrogen can put it further. Its conduction edge passes over up to as many empty levels that are spread over fewer than ten atoms.", "run_times": ["r²SCAN and HSE06 on the channel's crystal (4 atoms): 11 s on 16 vCPUs (Intel Xeon).", "melt, quench and vibrations of the glass with PET-MAD, 6 runs (108 atoms): 1,963 to 2,852 s each on 4 vCPUs (AMD EPYC).", "r²SCAN relaxation of the glass in the DFT code, 6 runs (108 atoms): 158 to 622 s each on 16 vCPUs (AMD EPYC, Intel Xeon).", "levels of the glass in the DFT code, once with HSE06 and twice with dielectric-dependent PBE0, 6 runs (108 atoms): 505 to 975 s each on 16 vCPUs (AMD EPYC, Intel Xeon).", "melt and quench of the insulator on the channel with PET-MAD, 10 runs (292 atoms): 872 to 2,027 s each on 16 vCPUs (AMD EPYC, Intel Xeon).", "r²SCAN relaxation of the stack in the DFT code, 10 runs (382 atoms): 420 to 1,007 s each on 16 vCPUs (Intel Xeon)."]}